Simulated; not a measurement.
{"formula": "Zn5SeS4", "space_group": "I-4m2", "property": "point defect", "of": {"defect": "S vacancy", "site": ["S", "4f", 0, 0.5, 0.6468]}, "method": {"name": "DD-RSH-CAM supercell at one k-point, with the atoms held where r²SCAN left them after a search in PBEsol, and corrected for its size", "program": "VASP 6.6.1, with our DFT code for the band gap and the permittivities, and pydefect 0.10.1 for the correction", "known_error": "Seven anion vacancies' levels were 0.2 eV from measured ones on average."}, "notes": ["The remaining notes are on the crystal's structure and ground state.", "The gap in r²SCAN is typically 20 to 30% too narrow, by our tests."], "caution": "Some of these results are doubtful; see the notes after them.", "values": {"host_band_gap_eV": 3.71, "stable_charges": [2, 0, -1, -2], "transition_levels": [{"charges": "+2/0", "above_valence_band_eV": 1.86, "below_conduction_band_eV": 1.84}, {"charges": "0/-1", "above_valence_band_eV": 3.2, "below_conduction_band_eV": 0.51}, {"charges": "-1/-2", "above_valence_band_eV": 3.46, "below_conduction_band_eV": 0.25}]}, "structure": {"cell": {"a": 3.851, "c": 27.201}, "sites": [["Zn", "2a", 0, 0, 0], ["Zn", "4e", 0, 0, 0.1957], ["Zn", "4e", 0, 0, 0.4022], ["Se", "2c", 0, 0.5, 0.25], ["S", "4f", 0, 0.5, 0.0489], ["S", "4f", 0, 0.5, 0.6468]], "relaxed_in": "r²SCAN", "starting_structure": "a calculated one from the Materials Project"}, "ground_state": {"method": "r²SCAN", "program": "our DFT code", "energy_above_hull_meV_per_atom": 6, "magnetic_order": "none"}, "notes_on_the_results": {"notes": ["Charges from +2 to −2 were calculated, in a supercell of 90 atoms whose images lie 11.6 Å apart. There, at one mean-value k-point, away from Γ, VASP relaxed 14 defect structures with PBEsol, and then, with r²SCAN, the best at each charge that the defect held. A relaxation stops, often at its first step in the second functional, once it is predicted to gain under 4 meV more in the first or 8 meV in the second, and that gain is counted. One that runs out of steps may have up to 50 meV left. The size correction (after Kumagai and Oba) uses a static permittivity of 8.7. Of two sites it is on the one that is lowest at a charge of +2, by 0.10 eV in PBEsol. Its other charges were started only there, and on another site its levels may differ.", "VASP then ran DD-RSH-CAM on five of the defect's structures and on the perfect cell, with the atoms held. Those are the states that were stable in r²SCAN or might become so, and the hybrid hasn't tested any other charge. The valence-band top is the perfect cell's highest level, moved by r²SCAN's step from its k-point to the true top, and the gap of 3.7 eV is DD-RSH-CAM's by our DFT code. DD-RSH-CAM's share of exact exchange falls from 100% at short range to 18% at long range, which is the inverse of the crystal's electronic permittivity, and is half way between at 0.4 Å.", "As the Fermi level rises through the gap, the defect's charge goes from +2 to 0, then −1, then −2. (+2/0) lies 1.86 eV above the valence-band top and 1.84 eV below the conduction-band bottom. It takes more than one electron at once (negative U), and there the charge +1 lies 0.34 eV higher. (0/−1) lies 3.20 eV above the valence-band top and 0.51 eV below the conduction-band bottom. (−1/−2) lies 3.46 eV above the valence-band top and 0.25 eV below the conduction-band bottom.", "Counting from the valence-band top, the study from r²SCAN's energies, in HSE06's gap of 3.0 eV, has (+2/0) at 1.50 eV; (0/−1) at 2.66 eV; (−1/−2) at 2.69 eV. That puts (+2/0) 1.55 eV, (0/−1) 0.39 eV and (−1/−2) 0.35 eV below HSE06's conduction-band bottom.", "At a charge of +2, its 4 nearest Zn (at first 2.34 Å away) move about 0.6 Å outwards. At a charge of 0, its 4 nearest Zn (at first 2.34 Å away) move by up to 0.2 Å outwards and 0.6 Å inwards. At a charge of −1, with one unpaired electron and 60% of the atoms' spin on four Zn, its 4 nearest Zn (at first 2.34 Å away) move about 0.45 Å inwards. At a charge of −2, its 4 nearest Zn (at first 2.34 Å away) move about 0.45 Å inwards.", "That near the conduction-band bottom, and at so high a charge, (−1/−2) may not lie in the gap at all, given the error of the correction for the cell's size."]}, "run_times": {"this_property": ["Our DFT code, r²SCAN DFPT permittivity and Born charges with their ground state (10 atoms, 81 k-points, further k-points of its own for the field's response): 19 s on 16 vCPUs (AMD EPYC).", "Our DFT code, RPA@r²SCAN dielectric matrix at one q-point with its ground state (10 atoms, 9 k-points, 841 empty bands, 150 eV screening cutoff): 36 s on 16 vCPUs (AMD EPYC).", "Our DFT code, DD-RSH-CAM single point (10 atoms, 49 k-points): 44 s on 16 vCPUs (AMD EPYC).", "Our DFT code, r²SCAN single point (10 atoms, 49 k-points): 9 s on 4 vCPUs (AMD EPYC).", "Our DFT code, HSE06 single point (10 atoms, 49 k-points): 41 s on 16 vCPUs (AMD EPYC).", "Our DFT code, r²SCAN single point with band energies (10 atoms, 144 k-points, bands at 4 k-points): 14 s on 4 vCPUs (AMD EPYC).", "Our DFT code, r²SCAN DFPT Γ-point phonons, permittivity and Born charges with their ground state (10 atoms, 81 k-points, further k-points of its own for the field's response): 33 s on 16 vCPUs (AMD EPYC).", "pydefect, finite-size charge corrections, 19 runs: 2 to 4 s each on 4 vCPUs, summing to 53 s.", "Its runs, timed or not, include those on the perfect crystal, and the semilocal search for the defect's structures."]}}